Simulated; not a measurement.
{"step": "H2O2* → 2 OH*", "covered_by": "CH3C*, 6 in the cell, or 6.0 a nm²", "face": "Rh(111)", "about": "Part of a network of reactions for the thermal atomic layer deposition of Rh on itself. The slab was cut from the crystal at rev-vdW-DF2's lattice (a = 3.811 Å), and is 6.6 Å thick, with its lowest 50% of atoms held. In rev-vdW-DF2's tests of this slab with Cl, CO and an adatom, a finer k-mesh than the energies' moved an energy of adsorption by up to 0.01 eV (0.6%), a wider cell (where the site was the same) by 0.04 eV (2.1%), and more held layers by 0.06 eV (3.0%), where the percentages are of those energies' mean size. The clean slab has no moment in rev-vdW-DF2, but r²SCAN+rVV10 has a magnetic state that is 3 meV an atom lower, which isn't used.", "method": "Plane-wave PAW DFT in our DFT code. rev-vdW-DF2 made the structures and vibrations, from starts that learned potentials proposed, and r²SCAN+rVV10, optB88-vdW and RPBE are single points on those structures. optB88-vdW is close kin to rev-vdW-DF2, so their agreement shows little. RPBE has no dispersion, so it binds large fragments too weakly, to the slab and to each other. A star marks what is adsorbed. Energies are electronic, with no zero-point energy unless they say so. PET-MAD ran with D3 dispersion. The slab is Rh64, with its lowest 32 atoms held, in a cell of 1.01 nm² by 22.5 Å, with a dipole correction. Its k-mesh is 2×2 shifted for structures and 3×3 shifted for energies, which are extrapolated from a Gaussian smearing of 0.2 eV. Each energy had a search for lower electronic states. rev-vdW-DF2's also tested for a magnet, and the other methods have spin only where it found one. In a bond or a structure the slab's atoms are marked (s) and the layer's (l), and z is from the slab's highest atom under the layer alone. Atoms count as bonded within 1.22 times the sum of their covalent radii plus 0.1 Å, and hollows of different stacking aren't told apart. Wavenumbers are with the slab held still, so by the reduced mass the stretch of a bond to one of its atoms is too low, by up to about half where that atom is much the lighter. The layer is held still too, so the stretch of a heavy atom's bond to one of its light atoms can be several times too low. The layer's copies are spectators, and whatever the equation names is added to them. Every structure has that same count, which stay whole on the slab but are arranged anew, and its energy is taken against the layer alone, as its own search arranged it, which needn't be the lowest way. What is added can squeeze the spectators into the rest of a small cell, which can cost more than on a wide face at this coverage. Only a metal atom that is added, bare or in a complex, may bond to spectators, and not if one of its ligands is their like. Any other bond to one counts as another species, and so as another step. Whether such a layer would form, or last at a process's temperature, isn't tested here. Each reactant and product is at its lowest found, in a cell of its own with the whole layer.", "the_layer_alone_in_rev-vdW-DF2": {"copies_by_their_bonds": {"C to 3 Rh": 6}}, "search": "The learned potential PET-MAD began 18 scans and 40 guesses with the bonds half made, tried tops in 112 further arrangements of the spectators, and refined the lowest. DFT tried 3 of its lowest paths, and a lower one may exist. Moves between sites, of the spectators too, are taken to be faster than the step.", "known_errors": ["Against 15 barriers of small molecules on Ru, Rh, Ir and NiAl, derived from measurements (three are those of functionals that match molecular beams, one of them RPBE), the mean absolute error was 0.41 eV (46% of the mean size) in rev-vdW-DF2, 0.50 (55%) in r²SCAN+rVV10, 0.35 (39%) in optB88-vdW and 0.16 (18%) in RPBE. On average rev-vdW-DF2 put the 7 from the gas 0.56 eV (77%) too low, the 5 splittings on the surface 0.29 eV (31%) too low and the 3 recombinations 0.28 eV (22%) too high. In rev-vdW-DF2, 29 differences between them of over 0.2 eV (0.87 on average) were 58% off, and 86% had the right sign. So rev-vdW-DF2 missed our pass mark (0.2 eV and 25%, with differences under 50% off and 85% right in sign). RPBE met it. Trends between faces are barely tested. No measured case had a halogen, a precursor or a large ligand, or was on Mo or a silicide.", "That check is of clean faces. Among spectators only two values were checked, water's binding among O on Ru and CO's barrier to burning among O on Rh (with 0.44 of a layer, against the measured 0.5), and the mean absolute error was 0.18 eV (20% of the mean size) in rev-vdW-DF2, 0.33 (37%) in r²SCAN+rVV10, 0.18 (21%) in optB88-vdW and 0.27 (30%) in RPBE. These are too few for a pass.", "A lower arrangement may exist. A fragment that is no step's reactant has seldom had such a start.", "Of 161 random states and tops on covered faces, a search twice as long from another seed found one lower by over 0.1 eV for 29 (18%), by 1.12 eV at most, and only a higher one for 25. It found one for 1 of the 2 that had none.", "In 14 random cases with no spin in the narrower cells, VASP's r²SCAN+rVV10 gave the saddles' heights over their two ends within 0.008 eV of this program's on average (1.0% of their mean size), and 0.04 eV at worst."], "outcome": "The top is a saddle that was converged on DFT's forces, with a negative curvature along its mode. DFT relaxations from its two sides gave the structures before and after it. Those could stop at 0.05 eV/Å, so either may be a shelf and no true minimum.", "top_above_the_reactants_eV": {"covered": {"rev-vdW-DF2": 0.12, "r²SCAN+rVV10": 0.19, "optB88-vdW": 0.1, "RPBE": 0.2, "range": "0.10 eV, 66% of their mean size (0.09 eV without RPBE)"}}, "top_above_the_free_molecule_eV": {"covered": {"rev-vdW-DF2": -0.57, "r²SCAN+rVV10": -0.66, "optB88-vdW": -0.64, "RPBE": 0.28, "range": "0.94 eV, 175% of their mean size (0.09 eV without RPBE)", "signs": "differ, but only by RPBE's"}, "clean": {"rev-vdW-DF2": -0.6, "r²SCAN+rVV10": -0.75, "optB88-vdW": -0.62, "RPBE": 0.03}}, "top_above_the_products_eV": {"covered": {"rev-vdW-DF2": 2.53, "r²SCAN+rVV10": 2.88, "optB88-vdW": 2.53, "RPBE": 2.34, "range": "0.54 eV, 21% of their mean size (0.35 eV without RPBE)"}, "clean": {"rev-vdW-DF2": 2.88, "r²SCAN+rVV10": 3.24, "optB88-vdW": 2.87, "RPBE": 2.46}}, "reaction_energy_eV": {"covered": {"rev-vdW-DF2": -2.41, "r²SCAN+rVV10": -2.69, "optB88-vdW": -2.42, "RPBE": -2.14, "range": "0.55 eV, 23% of their mean size (0.28 eV without RPBE)", "signs": "agree"}}, "rise_of_the_top_from_the_clean_face_eV": {"rev-vdW-DF2": 0.02, "r²SCAN+rVV10": 0.09, "optB88-vdW": -0.01, "RPBE": 0.26, "range": "0.27 eV, of values near zero (0.10 eV without RPBE)", "signs": "too near zero to tell"}, "rates": {"about": "By transition-state theory, at kT/h over the highest in free energy of the top and the two sides, with no tunnelling, diffusion or count of equivalent paths. Where two fragments meet, a constant is per site, and is to be multiplied by both coverages. The adsorbate's atoms vibrate harmonically on a rigid slab, with imaginary modes and those under 50 cm⁻¹ raised to that, which understates the entropy of what is loosely bound. They leave out the layer's own vibrations and the entropy of its arrangements.", "°C": [200, 300, 400], "forward": {"rev-vdW-DF2_zero_point_change_to_the_top_eV": -0.04, "rev-vdW-DF2_prefactor_over_the_top_at_300_°C_per_s": "6.4e+12", "log10_rate_constant_per_s": {"rev-vdW-DF2": [12.0, 12.2, 12.3], "r²SCAN+rVV10": [11.2, 11.5, 11.7], "optB88-vdW": [12.1, 12.3, 12.4], "RPBE": [11.1, 11.4, 11.7], "range": [1.0, 0.9, 0.7], "range_without_RPBE": [0.9, 0.8, 0.7]}}, "backward": {"rev-vdW-DF2_zero_point_change_to_the_top_eV": -0.04, "rev-vdW-DF2_prefactor_over_the_top_at_300_°C_per_s": "6.3e+13", "log10_rate_constant_per_s": {"rev-vdW-DF2": [-12.7, -8.0, -4.7], "r²SCAN+rVV10": [-16.5, -11.1, -7.4], "optB88-vdW": [-12.7, -8.0, -4.7], "RPBE": [-10.7, -6.4, -3.4], "range": [5.8, 4.7, 4.0], "range_without_RPBE": [3.8, 3.1, 2.7]}}, "from_the_gas": {"about": "Of an ideal gas that is trapped at every collision, and then either leaves or takes this step, on 15 sites a nm². It assumes a free way to where the path begins, which may be a ready hole in the layer, so the real chance may be orders of magnitude lower.", "collisions_per_site_and_s_at_10_Pa": [14000.0, 13000.0, 12000.0], "log10_chance_per_collision_if_the_way_in_is_free": {"rev-vdW-DF2": [0.0, 0.0, 0.0], "r²SCAN+rVV10": [0.0, 0.0, 0.0], "optB88-vdW": [0.0, 0.0, 0.0], "RPBE": [-5.9, -5.3, -4.9], "range": [5.9, 5.3, 4.9], "range_without_RPBE": [0.0, 0.0, 0.0]}}}, "in_rev-vdW-DF2": {"apart": {"H2O2*": "O to 1 Rh", "OH*": "O to 2 Rh"}, "along_the_path": {"before": {"eV_against_the_top_on_the_structures_mesh": -0.06, "parting_O1–O3_Å": 1.48, "bonded": "no bond to the slab"}, "top": {"eV_against_the_top_on_the_structures_mesh": 0.0, "parting_O1–O3_Å": 1.67, "bonded": "O to 1 Rh"}, "after": {"eV_against_the_top_on_the_structures_mesh": -2.66, "parting_O1–O3_Å": 2.56, "bonded": "O to 2 Rh; O to 1 Rh"}}, "at_the_top": {"bonds_to_the_slab_Å": {"O1–Rh(s)": [2.12]}, "own_bonds_Å": {"O1–H2": 0.99, "O3–H4": 0.99}, "bader_charge_e": -0.25, "bader_charges_e": {"O1": -0.66, "H2": 0.55, "O3": -0.65, "H4": 0.51}, "work_function_eV": {"the_layer_alone": 3.76, "with_it": 4.13}, "wavenumbers_cm-1": "346i 60 91 149 162 332 358 598 971 1133 3321 3382", "to_the_nearest_spectators_Å": ["O1–H(l) 2.32", "O3–H(l) 2.75", "O3–H(l) 2.76"], "structure_Å": "O1 0.00 0.00 2.00; H2 0.33 0.93 2.00; O3 1.23 -0.63 2.94; H4 1.69 -1.08 2.19; Rh(s) 0.02 -0.30 -0.10; H(l) -1.62 -1.35 2.96; H(l) 0.29 -3.22 2.88; H(l) 2.43 1.84 3.11"}}, "notes": ["On the clean face, the saddle's mode hardly changes the reacting O–O distance, so it's mainly another motion, such as a turn, a slide or an approach to the slab."], "doubts": ["The barrier to getting through the layer from the gas has no estimate here, and may be what limits this step."], "run_times": ["a search for a fragment's layers with the learned potential PET-MAD (124 atoms): 2,012 s on 16 vCPUs (AMD EPYC).", "anneals by molecular dynamics, and relaxations with a learned potential, and not DFT (94 atoms): 91 s on one shared H100.", "relaxations with a learned potential, and not DFT (94 atoms): 1 s on one shared H100.", "rev-vdW-DF2 relaxation of a slab in our DFT code, 4 runs (94 atoms): 40 to 69 s each on 16 vCPUs (AMD EPYC).", "rev-vdW-DF2 single point on a slab in our DFT code, with a search for lower electronic states, 3 runs (94 to 98 atoms): 53 to 473 s each on 16 vCPUs (AMD EPYC, Intel Xeon).", "a search for a fragment's poses with the learned potential PET-MAD (68 atoms): 229 s on 16 vCPUs (AMD EPYC).", "a search for a step's saddles with the learned potential PET-MAD, 2 runs (68 to 98 atoms): 931 to 2,067 s each on 16 vCPUs (AMD EPYC).", "a search for a fragment's poses among spectators with the learned potential PET-MAD (98 atoms): 239 s on 16 vCPUs (AMD EPYC).", "rev-vdW-DF2 search for a saddle and its ends in our DFT code, with the learned potential PET-MAD choosing the steps (98 atoms): 3,634 s on 16 vCPUs (Intel Xeon).", "r²SCAN+rVV10 single point on a slab in our DFT code, with a search for lower electronic states, 2 runs (94 to 98 atoms): 163 to 481 s each on 16 vCPUs (AMD EPYC, Intel Xeon).", "optB88-vdW single point on a slab in our DFT code, with a search for lower electronic states, 2 runs (94 to 98 atoms): 43 to 48 s each on 16 vCPUs (AMD EPYC).", "RPBE single point on a slab in our DFT code, with a search for lower electronic states, 2 runs (94 to 98 atoms): 43 to 45 s each on 16 vCPUs (AMD EPYC).", "rev-vdW-DF2 force constants of an adsorbate by finite differences in our DFT code (98 atoms): 287 s on 16 vCPUs (AMD EPYC)."]}